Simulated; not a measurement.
{"material": "Nb₃Ge on 6H-SiC(000-1)", "family": "contacts to silicon carbide", "design": {"semiconductor": "6H-SiC", "face": "(000-1)", "contact": "Nb3Ge"}, "name": "Nb₃Ge on 6H-SiC(000-1)", "semiconductor": "6H-SiC", "semiconductor_face": "(000-1)", "contact": "Nb3Ge", "contact_structure": "A15", "contact_space_group": "Pm-3n", "spin": "none, so any magnetic order is left out", "terminating_element": null, "segregated_element": null, "method": "Periodic cells of alternating semiconductor and contact, each with two interfaces and its own orientation of the contact, which takes the strain. The learned potential PET-MAD chose each cell's endings and arrangement. Our DFT code then relaxed all but the semiconductor's middle in r²SCAN (PAW, 480 eV). A barrier joins r²SCAN's Fermi level to the bulk's HSE06 band edges through the electrostatic potential in that middle, with spin–orbit coupling in the valence edge. It is the named face's, and the interface energy is the mean of that face's and the opposite one's. The interface energy is against the bulk semiconductor and the strained contact, whose strain energy is the learned potential's, at the chemical potentials given, which are in the middle of any range that is left free, and against the pure element for any added atoms. That with no reservoir has each cell at the potentials that favour it least, of those that the two crystals allow. A relaxation has settled once its forces are under 0.12 eV/Å and the next step promises under 0.03 eV, or once they are under 0.35 eV/Å and two steps have gained under 0.03 eV.", "check_against_measurements": {"summary": "This method failed its comparison with measurements on such contacts. Against 8 published barriers of cleanly laid or reacted contacts on bare 6H-SiC, it was 0.39 eV off (root mean square), and 0.18 eV too high on average. Seven more, on oxygen-covered 3C-SiC, were 0.71 eV too low. Over all 15, the difference between two contacts was 0.51 eV off, which is worse than the 0.41 eV of predicting none, and had the right sign in only 12 of 23 pairs that differ by 0.2 eV or more. Most compounds, and interface energies, are unchecked. The calculated gaps are 0.11 to 0.14 eV under the measured ones in Hara's thesis (Kyoto University). So these values are this method's, and aren't known to be a real contact's.", "properties": {}}, "notes": ["with one cell, the barrier is that of the arrangement found, and another search could give a different one", "on this polar face the barrier is rough, as the potential's slope in the semiconductor's middle is followed in a straight line to the face", "every interface is clean and at 0 K; the search lets the outer 3 to 4 Å of each crystal mix, which for a reactive metal can take up most or all of the contact, as that may be only 11 Å thick", "the search is short and can miss the lowest arrangement, and the barriers have no image lowering or band bending", "the k-mesh is shifted to leave out the zone's centre, so states at a band's very edge aren't sampled; a negative barrier means that the Fermi level lies in the band, and its size is rough", "VASP supplied the band edges' small steps from the k-mesh to the true extrema, and the spin–orbit shift", "the search could add or remove outer atoms, so the element that meets the contact needn't be the one that usually ends this face"], "electron_barrier_eV": 1.3, "hole_barrier_eV": 1.61, "hse06_band_gap_eV": 2.91, "interface_energy_J_per_m2": 1.6, "interface_energy_with_no_reservoir_J_per_m2": 2.04, "values_are": "means over the cells", "cells_without_a_result": 0, "barrier_standard_error_eV": 0.27, "barrier_standard_error_is": "from the 0.27 eV by which such a contact's cells usually scatter", "chemical_potentials_against_the_elements_eV": {"Si": -0.36, "C": -0.36, "Nb": -0.22, "Ge": -0.67}, "cells": [{"contact_face": "(210)", "contact_strains_percent": [7.0, 3.5], "area_angstrom2": 65.6, "formula": "C64Ge11Nb38Si71", "electron_barrier_eV": 1.3, "hole_barrier_eV": 1.61, "interface_energy_J_per_m2": 1.6, "rough_electron_barrier_at_the_opposite_face_eV": 0.64, "k_mesh": [6, 2, 1], "largest_force_eV_per_angstrom": 0.139, "relaxation_settled": true, "thickest_mixed_layer_angstrom": 1.5, "contact_atoms": 49, "contact_atoms_over_3.6_angstrom_from_the_semiconductors": 31, "structure_from_the_learned_potential": {"lattice_angstrom": [[4.615, 2.664, 0.0], [-6.153, 10.658, 0.0], [1.63, -4.802, 35.49]], "species": ["Nb", "Nb", "Nb", "Nb", "Nb", "Ge", "Nb", "Ge", "Nb", "Ge", "Nb", "Nb", "Nb", "Nb", "Nb", "Nb", "Si", "Si", "Si", "Si", "Si", "Si", "Si", "Si", "C", "C", "C", "C", "C", "C", "C", "C", "Si", "Si", "Si", "Si", "Si", "Si", "Si", "Si", "C", "C", "C", "C", "C", "C", "C", "C", "Si", "Si", "Si", "Si", "Si", "Si", "Si", "Si", "C", "C", "C", "C", "C", "C", "C", "C", "Si", "Si", "Si", "Si", "Si", "Si", "Si", "Si", "C", "C", "C", "C", "C", "C", "C", "C", "Si", "Si", "Si", "Si", "Si", "Si", "Si", "Si", "C", "C", "C", "C", "C", "C", "C", "C", "Si", "Si", "Si", "Si", "Si", "Si", "Si", "Si", "C", "C", "C", "C", "C", "C", "C", "C", "Si", "Si", "Si", "Si", "Si", "Si", "Si", "Si", "C", "C", "C", "C", "C", "C", "C", "C", "Si", "Si", "Si", "Si", "Si", "Si", "Si", "Si", "C", "C", "C", "C", "C", "C", "C", "C", "Nb", "Si", "Si", "Si", "Si", "Si", "Si", "Si", "Nb", "Nb", "Nb", "Nb", "Nb", "Ge", "Nb", "Ge", "Nb", "Nb", "Ge", "Nb", "Nb", "Nb", "Nb", "Ge", "Nb", "Nb", "Nb", "Nb", "Ge", "Nb", "Nb", "Ge", "Nb", "Nb", "Nb", "Nb", "Ge", "Nb", "Nb", "Ge"], "cartesian_positions_angstrom": [[2.629, 1.955, -15.203], [-0.845, 5.615, -14.804], [1.384, 7.036, -14.999], [-3.789, 7.639, -14.782], [-0.568, 2.398, -14.687], [-5.271, 10.269, -14.838], [-2.286, 10.302, -14.564], [1.48, 4.31, -14.203], [-0.677, 8.261, -13.167], [-2.58, 6.228, -12.848], [1.564, 0.98, -12.494], [-3.254, 8.824, -12.34], [-1.558, 11.61, -12.403], [-0.028, 3.564, -12.236], [1.647, 6.198, -12.339], [3.139, 3.544, -12.319], [-1.508, 9.722, -10.448], [-0.049, 7.128, -10.469], [-4.64, 9.794, -10.349], [-3.073, 7.058, -10.381], [0.022, 1.776, -10.323], [1.55, 4.465, -10.323], [-3.08, 12.421, -10.344], [-1.534, 4.497, -10.338], [-3.082, 8.871, -9.805], [-1.544, 11.518, -9.787], [3.088, 3.55, -9.751], [1.525, 6.254, -9.787], [-4.609, 11.552, -9.733], [0.004, 3.563, -9.738], [0.005, 8.869, -9.761], [-1.531, 6.243, -9.727], [-3.075, 8.873, -7.892], [-1.538, 11.53, -7.878], [3.078, 3.553, -7.852], [1.53, 6.237, -7.881], [-4.612, 11.545, -7.84], [-0.002, 3.56, -7.851], [0.001, 8.878, -7.872], [-1.537, 6.231, -7.852], [-3.074, 10.65, -7.263], [-6.154, 10.649, -7.26], [1.539, 2.666, -7.247], [3.071, 5.334, -7.262], [-4.613, 7.994, -7.265], [0.004, 5.336, -7.251], [-1.541, 8.004, -7.25], [1.539, 7.999, -7.25], [-4.612, 7.994, -5.355], [-3.073, 10.653, -5.351], [-3.076, 5.331, -5.348], [-1.538, 7.999, -5.349], [-1.541, 2.668, -5.35], [0.003, 5.334, -5.346], [-0.0, -0.004, -5.348], [1.539, 2.665, -5.342], [-1.537, 11.544, -4.727], [1.539, 0.885, -4.728], [0.001, 8.884, -4.724], [-3.078, 8.882, -4.723], [1.54, 6.219, -4.722], [-1.537, 6.22, -4.724], [3.078, 3.554, -4.727], [-0.0, 3.554, -4.726], [-1.538, 11.546, -2.831], [1.538, 0.888, -2.831], [0.0, 8.882, -2.831], [-3.077, 8.882, -2.831], [1.538, 6.217, -2.831], [-1.538, 6.217, -2.831], [3.077, 3.553, -2.831], [0.0, 3.553, -2.831], [-3.077, 12.434, -2.204], [0.0, 1.776, -2.204], [-1.538, 9.77, -2.204], [-4.615, 9.77, -2.204], [0.0, 7.105, -2.204], [-3.077, 7.105, -2.204], [1.538, 4.441, -2.204], [-1.538, 4.441, -2.204], [-3.077, 12.434, -0.317], [0.0, 1.776, -0.317], [-1.538, 9.77, -0.317], [-4.615, 9.77, -0.317], [0.0, 7.105, -0.317], [-3.077, 7.105, -0.317], [1.538, 4.441, -0.317], [-1.538, 4.441, -0.317], [-4.615, 7.993, 0.307], [-3.077, 10.658, 0.307], [-3.077, 5.329, 0.307], [-1.538, 7.993, 0.307], [-1.538, 2.664, 0.307], [0.0, 5.329, 0.307], [0.0, 0.0, 0.307], [1.538, 2.664, 0.307], [-4.615, 7.993, 2.2], [-3.077, 10.658, 2.2], [-3.077, 5.329, 2.2], [-1.538, 7.993, 2.2], [-1.538, 2.664, 2.2], [0.0, 5.329, 2.2], [0.0, 0.0, 2.2], [1.538, 2.664, 2.2], [-3.077, 12.434, 2.831], [0.0, 1.776, 2.831], [-1.538, 9.77, 2.831], [-4.615, 9.77, 2.831], [0.0, 7.105, 2.831], [-3.077, 7.105, 2.831], [1.538, 4.441, 2.831], [-1.538, 4.441, 2.831], [-3.076, 12.424, 4.717], [0.002, 1.779, 4.71], [-1.546, 9.772, 4.726], [-4.612, 9.765, 4.72], [0.001, 7.102, 4.716], [-3.078, 7.116, 4.724], [1.532, 4.436, 4.719], [-1.53, 4.428, 4.72], [-1.529, 11.548, 5.359], [1.528, 0.879, 5.327], [-0.002, 8.885, 5.342], [-3.08, 8.891, 5.387], [1.54, 6.218, 5.35], [-1.545, 6.207, 5.332], [3.082, 3.546, 5.31], [0.005, 3.543, 5.372], [3.062, 3.547, 7.18], [-1.549, 6.196, 7.204], [-0.008, 8.877, 7.217], [1.543, 6.211, 7.242], [1.523, 0.875, 7.219], [-1.539, 11.54, 7.265], [-3.078, 8.941, 7.314], [0.04, 3.514, 7.298], [0.005, 5.318, 7.82], [-1.547, 7.972, 7.819], [3.067, 5.296, 7.832], [1.586, 2.63, 7.843], [-3.088, 10.729, 7.878], [-4.611, 7.978, 7.893], [1.512, 8.0, 7.875], [4.586, 2.67, 7.895], [2.92, 1.742, 9.542], [-1.375, 7.588, 9.634], [-0.022, 5.582, 9.691], [3.062, 4.929, 9.698], [-4.583, 7.904, 9.762], [1.267, 8.055, 9.778], [0.414, 0.634, 9.86], [-3.022, 9.999, 10.896], [0.612, 3.48, 11.02], [2.044, 6.347, 11.551], [-1.065, 11.829, 11.626], [-2.924, 7.329, 11.73], [-0.666, 8.763, 11.748], [3.46, 3.636, 11.989], [1.794, 1.355, 12.221], [-0.623, 5.68, 12.839], [-3.067, 9.971, 13.483], [1.374, 7.586, 13.851], [-0.103, 10.263, 14.007], [-0.589, 2.94, 13.884], [-1.699, 12.814, 14.008], [1.683, 4.258, 13.906], [-1.774, 7.831, 14.48], [1.801, 1.454, 15.044], [-0.64, 5.716, 15.624], [3.8, 3.343, 16.176], [-4.218, 9.299, 16.195], [-1.917, 10.626, 16.199], [2.275, 5.979, 16.153], [0.786, 8.601, 16.205], [0.591, 3.574, 16.653], [-1.846, 7.802, 17.347], [1.82, 1.48, 17.845], [0.126, 9.73, 18.467], [-1.804, 5.046, 18.418], [0.514, 6.379, 18.421], [-1.339, 12.39, 18.389], [3.246, 4.398, 18.397], [-3.064, 9.949, 18.78], [0.66, 3.507, 19.465]]}, "structure_relaxed_in_r2scan": {"lattice_angstrom": [[4.615, 2.664, 0.0], [-6.153, 10.658, 0.0], [1.193, -4.574, 35.438]], "species": ["Nb", "Nb", "Nb", "Nb", "Nb", "Ge", "Nb", "Ge", "Nb", "Ge", "Nb", "Nb", "Nb", "Nb", "Nb", "Nb", "Si", "Si", "Si", "Si", "Si", "Si", "Si", "Si", "C", "C", "C", "C", "C", "C", "C", "C", "Si", "Si", "Si", "Si", "Si", "Si", "Si", "Si", "C", "C", "C", "C", "C", "C", "C", "C", "Si", "Si", "Si", "Si", "Si", "Si", "Si", "Si", "C", "C", "C", "C", "C", "C", "C", "C", "Si", "Si", "Si", "Si", "Si", "Si", "Si", "Si", "C", "C", "C", "C", "C", "C", "C", "C", "Si", "Si", "Si", "Si", "Si", "Si", "Si", "Si", "C", "C", "C", "C", "C", "C", "C", "C", "Si", "Si", "Si", "Si", "Si", "Si", "Si", "Si", "C", "C", "C", "C", "C", "C", "C", "C", "Si", "Si", "Si", "Si", "Si", "Si", "Si", "Si", "C", "C", "C", "C", "C", "C", "C", "C", "Si", "Si", "Si", "Si", "Si", "Si", "Si", "Si", "C", "C", "C", "C", "C", "C", "C", "C", "Nb", "Si", "Si", "Si", "Si", "Si", "Si", "Si", "Nb", "Nb", "Nb", "Nb", "Nb", "Ge", "Nb", "Ge", "Nb", "Nb", "Ge", "Nb", "Nb", "Nb", "Nb", "Ge", "Nb", "Nb", "Nb", "Nb", "Ge", "Nb", "Nb", "Ge", "Nb", "Nb", "Nb", "Nb", "Ge", "Nb", "Nb", "Ge"], "cartesian_positions_angstrom": [[2.886, 1.841, -15.21], [-0.552, 5.654, -14.955], [1.728, 7.013, -14.981], [-3.429, 7.548, -14.83], [-0.297, 2.259, -14.646], [-4.931, 10.065, -14.882], [-2.003, 10.221, -14.57], [1.628, 4.245, -14.197], [-0.445, 8.201, -13.163], [-2.313, 6.118, -12.898], [1.625, 1.015, -12.625], [-3.174, 8.718, -12.346], [-1.433, 11.624, -12.407], [-0.197, 3.695, -12.324], [1.482, 6.154, -12.296], [3.15, 3.572, -12.25], [-1.475, 9.728, -10.476], [-0.098, 7.139, -10.435], [-4.606, 9.806, -10.402], [-3.094, 7.051, -10.364], [0.056, 1.793, -10.391], [1.516, 4.446, -10.351], [-3.061, 12.408, -10.386], [-1.565, 4.488, -10.318], [-3.059, 8.879, -9.805], [-1.515, 11.529, -9.793], [3.095, 3.552, -9.785], [1.495, 6.245, -9.779], [-4.594, 11.555, -9.737], [-0.016, 3.556, -9.737], [-0.003, 8.871, -9.713], [-1.561, 6.23, -9.691], [-3.065, 8.874, -7.902], [-1.523, 11.533, -7.899], [3.086, 3.553, -7.888], [1.522, 6.229, -7.876], [-4.602, 11.544, -7.859], [-0.004, 3.554, -7.857], [-0.002, 8.879, -7.85], [-1.545, 6.224, -7.834], [-3.063, 10.651, -7.266], [-6.148, 10.652, -7.266], [1.545, 2.667, -7.257], [3.069, 5.329, -7.261], [-4.605, 7.998, -7.255], [0.0, 5.327, -7.239], [-1.541, 8.0, -7.229], [1.534, 7.989, -7.226], [-4.61, 7.998, -5.357], [-3.07, 10.655, -5.36], [-3.078, 5.326, -5.341], [-1.541, 7.998, -5.342], [-1.542, 2.663, -5.356], [0.002, 5.329, -5.346], [0.002, -0.003, -5.359], [1.542, 2.665, -5.355], [-1.536, 11.546, -4.726], [1.542, 0.887, -4.73], [0.001, 8.886, -4.718], [-3.077, 8.885, -4.718], [1.539, 6.214, -4.716], [-1.537, 6.217, -4.717], [3.079, 3.552, -4.726], [-0.0, 3.549, -4.725], [-1.538, 11.546, -2.831], [1.538, 0.888, -2.831], [0.0, 8.882, -2.831], [-3.077, 8.882, -2.831], [1.538, 6.217, -2.831], [-1.538, 6.217, -2.831], [3.077, 3.553, -2.831], [0.0, 3.553, -2.831], [-3.077, 12.434, -2.204], [0.0, 1.776, -2.204], [-1.538, 9.77, -2.204], [-4.615, 9.77, -2.204], [0.0, 7.105, -2.204], [-3.077, 7.105, -2.204], [1.538, 4.441, -2.204], [-1.538, 4.441, -2.204], [-3.077, 12.434, -0.317], [0.0, 1.776, -0.317], [-1.538, 9.77, -0.317], [-4.615, 9.77, -0.317], [0.0, 7.105, -0.317], [-3.077, 7.105, -0.317], [1.538, 4.441, -0.317], [-1.538, 4.441, -0.317], [-4.615, 7.993, 0.307], [-3.077, 10.658, 0.307], [-3.077, 5.329, 0.307], [-1.538, 7.993, 0.307], [-1.538, 2.664, 0.307], [0.0, 5.329, 0.307], [0.0, 0.0, 0.307], [1.538, 2.664, 0.307], [-4.615, 7.993, 2.2], [-3.077, 10.658, 2.2], [-3.077, 5.329, 2.2], [-1.538, 7.993, 2.2], [-1.538, 2.664, 2.2], [0.0, 5.329, 2.2], [0.0, 0.0, 2.2], [1.538, 2.664, 2.2], [-3.077, 12.434, 2.831], [0.0, 1.776, 2.831], [-1.538, 9.77, 2.831], [-4.615, 9.77, 2.831], [0.0, 7.105, 2.831], [-3.077, 7.105, 2.831], [1.538, 4.441, 2.831], [-1.538, 4.441, 2.831], [-3.075, 12.427, 4.718], [0.003, 1.781, 4.716], [-1.547, 9.767, 4.733], [-4.61, 9.766, 4.722], [0.003, 7.109, 4.717], [-3.085, 7.114, 4.727], [1.534, 4.441, 4.725], [-1.532, 4.436, 4.721], [-1.528, 11.55, 5.349], [1.53, 0.885, 5.332], [-0.005, 8.883, 5.355], [-3.086, 8.887, 5.387], [1.541, 6.224, 5.345], [-1.542, 6.216, 5.314], [3.081, 3.544, 5.316], [0.006, 3.546, 5.364], [3.061, 3.559, 7.192], [-1.541, 6.198, 7.18], [-0.002, 8.87, 7.244], [1.545, 6.211, 7.243], [1.53, 0.888, 7.222], [-1.535, 11.535, 7.247], [-3.09, 8.919, 7.317], [0.032, 3.54, 7.289], [0.007, 5.335, 7.828], [-1.552, 7.966, 7.814], [3.077, 5.301, 7.821], [1.572, 2.656, 7.876], [-3.083, 10.717, 7.853], [-4.637, 7.97, 7.904], [1.537, 7.998, 7.863], [4.605, 2.684, 7.892], [3.006, 1.663, 9.508], [-1.482, 7.551, 9.632], [-0.109, 5.621, 9.719], [3.114, 4.955, 9.67], [-4.799, 7.831, 9.775], [1.688, 8.134, 9.765], [0.386, 0.634, 9.836], [-3.071, 9.976, 10.97], [0.722, 3.408, 10.796], [1.976, 6.286, 11.514], [-1.157, 11.866, 11.618], [-3.045, 7.335, 11.722], [-0.712, 8.642, 11.736], [3.382, 3.569, 12.005], [1.689, 1.371, 12.158], [-0.705, 5.768, 12.788], [-3.181, 10.026, 13.495], [1.296, 7.646, 13.796], [-0.22, 10.272, 13.99], [-0.671, 2.964, 13.801], [-1.8, 12.813, 14.005], [1.576, 4.321, 13.84], [-1.916, 7.877, 14.454], [1.713, 1.482, 15.011], [-0.764, 5.797, 15.589], [3.691, 3.471, 16.112], [-4.339, 9.353, 16.175], [-2.038, 10.688, 16.188], [2.176, 6.057, 16.068], [0.667, 8.665, 16.169], [0.484, 3.676, 16.549], [-1.991, 7.902, 17.281], [1.722, 1.593, 17.822], [-0.036, 9.845, 18.422], [-1.942, 5.171, 18.322], [0.36, 6.49, 18.319], [-1.475, 12.492, 18.326], [3.128, 4.542, 18.337], [-3.186, 10.074, 18.731], [0.533, 3.714, 19.372]]}}], "notes_on_the_results": {"notes": ["the search could add or remove atoms at the chemical potentials given, as if from a reservoir, and the interface energy includes what that gained; had the two crystals been their only source, with pure elements left over, the same cells would give 2.04 J/m², or less if those elements reacted in turn"]}, "run_times": ["structure search with the learned potential PET-MAD (184 atoms): 490 s on 16 vCPUs (Intel Xeon).", "r²SCAN relaxation in our DFT code (184 atoms): 1,660 s on 16 vCPUs (Intel Xeon).", "r²SCAN single point in our DFT code (184 atoms): 797 s on 16 vCPUs (Intel Xeon)."]}